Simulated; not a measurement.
{"formula": "C8H9BF5NS", "space_group": "P-1", "property": "refractive index and optical absorption", "method": {"name": "r²SCAN+rVV10 by independent particles, moved to HSE06's gap, without excitons, local fields, phonons or spin–orbit coupling", "program": "dft", "known_error": "In our tests on three crystals of molecules or rare-gas atoms the refractive index was 6 to 9% too high, partly because their relaxed cells are denser than the measured ones."}, "notes": ["Local fields, which are strong in a molecule or a molecular ion, would lower the index most along its bonds, and can halve the birefringence.", "The onsets rest on HSE06's gap, which is too narrow in such crystals, and leave out excitons, which lower a real edge and so take back much of that error, or reverse it. In our two tests, that gap lay 0.3 and 0.4 eV above the measured edge of absorption.", "Coordinates of k are in the reciprocal axes of the conventional cell.", "The remaining notes are on the crystal's structure and ground state.", "In a crystal of molecules, the gap in r²SCAN+rVV10 was typically 35 to 45% narrower than by G₀W₀ in our tests."], "values": {"refractive_index_at_long_wavelengths": 1.68, "electronic_permittivity": 2.84, "refractive_index_at_589_nm": 1.72, "refractive_index_at_589_nm_by_polarisation": {"at 53° from b": 1.55, "at 33° from a": 1.75, "at 15° from c": 1.83}, "birefringence_at_long_wavelengths": 0.249, "birefringence_at_589_nm": 0.277, "abbe_number": 31, "onset_of_direct_absorption_at_1_per_μm_eV": 5.13, "onset_above_band_gap_eV": 0.37, "onset_of_direct_absorption_at_10_per_μm_eV": 5.47, "direct_absorption_at_589_nm_per_μm": 0, "efficiency_of_an_ideal_solar_cell_0.5_μm_thick_by_direct_absorption_percent": 0.0}, "structure": {"cell": {"a": 5.547, "b": 9.855, "c": 9.89, "alpha": 110.79, "beta": 100.8, "gamma": 94.05}, "sites": [["C", "2i", 0.0001, 0.1779, 0.255], ["C", "2i", 0.0187, 0.2748, 0.021], ["C", "2i", 0.1544, 0.6821, 0.8935], ["C", "2i", 0.1616, 0.7306, 0.7787], ["C", "2i", 0.1672, 0.1339, 0.1645], ["C", "2i", 0.178, 0.1808, 0.0488], ["C", "2i", 0.346, 0.5841, 0.332], ["C", "2i", 0.4495, 0.8321, 0.342], ["H", "2i", 0.1556, 0.2999, 0.6778], ["H", "2i", 0.1528, 0.6004, 0.3113], ["H", "2i", 0.1807, 0.4, 0.5329], ["H", "2i", 0.2609, 0.856, 0.3425], ["H", "2i", 0.3724, 0.5136, 0.3952], ["H", "2i", 0.4028, 0.5349, 0.2277], ["H", "2i", 0.4176, 0.0677, 0.6014], ["H", "2i", 0.4591, 0.7698, 0.5181], ["H", "2i", 0.5282, 0.2186, 0.7714], ["B", "2i", 0.2076, 0.293, 0.563], ["N", "2i", 0.494, 0.2718, 0.5825], ["S", "2i", -0.0034, 0.1251, 0.4072], ["F", "2i", 0.0317, 0.3238, 0.9132], ["F", "2i", 0.3125, 0.5952, 0.9237], ["F", "2i", 0.3309, 0.6859, 0.6988], ["F", "2i", 0.328, 0.0457, 0.1889], ["F", "2i", 0.3413, 0.1366, 0.9649]], "relaxed_in": "r²SCAN+rVV10", "starting_structure": "a measured one from the Crystallography Open Database"}, "ground_state": {"method": "r²SCAN+rVV10", "program": "dft", "energy_above_hull_meV_per_atom": 458, "magnetic_order": "none"}, "notes_on_the_results": {"notes": ["Every transition is moved up by 0.98 eV, which makes the least direct gap 4.76 eV, as in HSE06. That is also its band gap.", "The transition across r²SCAN+rVV10's least direct gap, at the zone-boundary point k = (0, 0, 0.5), is weak: its Kane energy 2|p|²/m is 0.09 eV, as a mean over polarisations. The first transition at that point whose mean Kane energy is 1 eV or more lies 0.88 eV higher.", "Direct absorption that is under 1 per μm, but can still matter in a thick piece, begins at the least direct gap of 4.76 eV.", "Some polarisation reaches 1 per μm at 5.11 eV, and at 5.35 eV all of them do, a spread of 0.24 eV. The first polarisation lies at 12° from c and the last at 55° from a, 77° apart.", "Up to 12 eV, the mean ε₂, smoothed by 0.1 eV, has peaks of 4.4 at 5.8 eV, 5.0 at 6.3 eV and 1.0 at 7.7 eV.", "The remaining notes are on the crystal's structure and ground state.", "Its volume ends 7% smaller than in the measured structure from which it began. The calculation leaves out thermal and zero-point expansion."]}, "run_times": {"this_property": ["HSE06 single point with band energies (50 atoms, 12 k-points, bands at 4 k-points): 49 s on 16 vCPUs (Intel Xeon).", "r²SCAN+rVV10 single point with independent-particle optics (50 atoms, 45 k-points, 210 bands, k·p interpolation between the k-points): 73 s on 16 vCPUs (Intel Xeon).", "r²SCAN+rVV10 single point with independent-particle optics (50 atoms, 45 k-points, 1 k-point for the optics, 76 empty bands): 27 s on 16 vCPUs (Intel Xeon).", "Together these used 40 vCPU-minutes."]}}